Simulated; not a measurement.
{"formula": "Cs2NbBr5Cl", "space_group": "I4mm", "property": "refractive index and optical absorption", "method": {"name": "r²SCAN+rVV10 by independent particles, moved to HSE06's gap, without excitons, local fields, phonons or spin–orbit coupling", "program": "dft", "known_error": "We have no test on magnets, and in our tests on 54 other crystals with direct gaps over 1.2 eV, it missed the refractive index measured below the gap by 3% on average."}, "notes": ["The onsets share the error of HSE06's gap. In our one test on a magnet of a 4d or 5d metal HSE06's gap was about 2 eV wider than the measured one, and in 44 magnetic insulators of 3d metals it missed by 0.7 eV on average.", "The remaining notes are on the crystal's structure and ground state.", "Without a U, the gap in r²SCAN+rVV10 of a compound with moments on an open d shell can be several times too narrow.", "r²SCAN+rVV10 can choose the wrong magnetic order, or give one to a crystal that really has none."], "caution": "Some of these results are doubtful; see the notes after them.", "values": {"refractive_index_at_long_wavelengths": 1.93, "electronic_permittivity": 3.73, "refractive_index_at_589_nm": 2.01, "refractive_index_at_589_nm_by_polarisation": {"across c": 2.0, "along c": 2.03}, "birefringence_at_long_wavelengths": 0.034, "birefringence_at_589_nm": 0.043, "abbe_number": null, "onset_of_direct_absorption_at_1_per_μm_eV": 1.75, "onset_above_band_gap_eV": 0.23, "onset_of_direct_absorption_at_10_per_μm_eV": 3.0, "direct_absorption_at_589_nm_per_μm": 0.094, "efficiency_of_an_ideal_solar_cell_0.5_μm_thick_by_direct_absorption_percent": 5.0}, "structure": {"cell": {"a": 7.674, "c": 10.243}, "sites": [["Cs", "4b", 0, 0.5, 0], ["Nb", "2a", 0, 0, 0.2481], ["Br", "2a", 0, 0, 0.4971], ["Br", "8c", 0.2402, 0.2402, 0.2501], ["Cl", "2a", 0, 0, 0.0158]], "relaxed_in": "r²SCAN+rVV10", "starting_structure": "a calculated one from the Alexandria database"}, "ground_state": {"method": "r²SCAN+rVV10", "program": "dft", "energy_above_hull_meV_per_atom": 0, "magnetic_order": "antiferromagnetic"}, "notes_on_the_results": {"notes": ["Every transition is moved up by 1.10 eV, which makes the least direct gap 1.52 eV, as in HSE06. That is also its band gap.", "The transition across r²SCAN+rVV10's least direct gap is forbidden or nearly so: its Kane energy 2|p|²/m is under 0.01 eV. The first transition at that point whose mean Kane energy is 1 eV or more lies 2.65 eV higher.", "Some polarisation reaches 1 per μm at 1.73 eV, and each has done so by 2.96 eV. But they don't all reach it at once until 3.50 eV. By axis, it is first reached at 1.75 eV across c and 1.73 eV along c.", "Up to 9 eV, the mean ε₂, smoothed by 0.1 eV, has peaks of 0.45 at 3.0 eV, 3.0 at 4.2 eV and 3.2 at 6.5 eV.", "Light of 589 nm lies above the direct gap, so the index there is the real part of a complex one, which we haven't tested and which can change fast with the wavelength. The mean index rises by 0.0862 from 656 to 486 nm, for an Abbe number of 11.7, which doesn't count, since the crystal absorbs at or near those wavelengths.", "Sunlight (AM1.5G) offers 28.4 mA/cm² above the band gap of 1.52 eV, of which a film 500 nm thick on a mirror, with no reflection at its front, absorbs 4.6. With only the radiative loss of a perfect absorber with that gap, a film's efficiency would be 5.0%. That is as uncertain as the absorption near the edge.", "The shift exceeds the gap that it corrects, so the strength of the absorption near the edge is uncertain. Where that absorption is strong, the index is uncertain too, even at long wavelengths. In a magnet one shift for all transitions is crude, and those within an ion's own shell, which colour many such crystals, are missing.", "The order of its spins splits polarisations that the given structure makes alike, so the spread of the onsets is unsure, and the birefringence may owe something to that order."]}, "run_times": {"this_property": ["HSE06 single point with band energies (18 atoms, 16 k-points, bands at 4 k-points, spin-polarised): 36 s on 32 vCPUs (AMD EPYC).", "r²SCAN+rVV10 single point with independent-particle optics (18 atoms, 64 k-points, 187 bands, k·p interpolation between the k-points, spin-polarised): 1.9 min on 16 vCPUs (AMD EPYC).", "r²SCAN+rVV10 single point with independent-particle optics (18 atoms, 64 k-points, 1 k-point for the optics, 34 empty bands, spin-polarised): 41 s on 16 vCPUs (AMD EPYC).", "Together these used 60 vCPU-minutes."]}}